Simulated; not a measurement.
{"formula": "AgSbS2", "space_group": "C2/c", "property": "point defect", "of": {"defect": "Cr on Sb's site"}, "method": {"name": "r²SCAN supercell at one k-point, searched from several starting structures in PBEsol, corrected for its size, and set against HSE06's band edges", "program": "VASP 6.6.1, with our DFT code for the band edges and the permittivity, and pydefect 0.10.1 for the correction", "known_error": "Twenty-nine levels of Ti to Cu, nearly all in tetrahedral semiconductors, were 0.2 eV from measured ones on average, but both in gaps of over 3.5 eV were 0.8 too high; formation energies were 0.5 eV off for Schottky and Frenkel pairs, nearly all in halides, and a like calculation of neutral oxygen vacancies was 0.8 eV off."}, "notes": ["Charges from +3 to −1 were calculated, in a supercell of 80 atoms whose images lie 12.8 Å apart. There, at one mean-value k-point, away from Γ, VASP relaxed 30 defect structures with PBEsol, and then, with r²SCAN, the best at each charge that the defect held. A relaxation stops, often at its first step in the second functional, once it is predicted to gain under 4 meV more in the first or 8 meV in the second, and that gain is counted. One that runs out of steps may have up to 50 meV left. The size correction (after Kumagai and Oba) uses a static permittivity of 11 to 21 by axis.", "The band edges are HSE06's, by our DFT code, 2.1 eV apart. Aligned by the mean electrostatic potential, HSE06's valence-band top lies 0.39 eV below r²SCAN's, and its conduction-band bottom 0.14 eV above r²SCAN's, whose gap is 1.59 eV with the supercell's settings. These values leave out spin–orbit coupling, which narrows the ground state's gap by 0.03 eV. Unless it is said below, a deep level stays put while those edges move, so its depth changes by that edge's shift.", "Only the nearest neighbours are listed, so longer bonds may be left out.", "The remaining notes are on the crystal's structure and ground state.", "r²SCAN puts Cu's and Ag's filled d levels too high, so such a compound's gap is typically 0.6 to 1.1 eV too narrow, and can close."], "caution": "Some of these results are doubtful; see the notes after them.", "values": {"stable_charges": null, "transition_levels": null, "formation_energy_with_fermi_level_at_valence_band_top_eV": null, "formation_energy_with_fermi_level_in_mid_gap_eV": null}, "structure": {"cell": {"a": 12.796, "b": 4.627, "c": 13.274, "beta": 98.65}, "sites": [["Ag", "4a", 0, 0, 0], ["Ag", "4e", 0, 0.4918, 0.25], ["Sb", "8f", 0.2451, 0.0244, 0.8722], ["S", "8f", 0.1087, 0.3075, 0.4142], ["S", "8f", 0.1439, 0.1522, 0.699]], "relaxed_in": "r²SCAN", "starting_structure": "a measured one from the Crystallography Open Database"}, "ground_state": {"method": "r²SCAN", "program": "our DFT code", "energy_above_hull_meV_per_atom": 0, "magnetic_order": "none"}, "notes_on_the_results": {"notes": ["The defect's levels aren't settled, since at a charge of +1 a run didn't finish or didn't settle.", "The study goes on without counting those runs of the defect, so none of the numbers below is settled. As the Fermi level rises through the gap, the defect's charge goes from +1 to 0, then −1. (+1/0) lies 0.33 eV above the valence-band top and 1.79 eV below the conduction-band bottom. (0/−1) lies 1.22 eV above the valence-band top and 0.90 eV below the conduction-band bottom.", "At a charge of +1, with two unpaired electrons and 77% of the atoms' spin on one Cr, it has 4 S at 2.22 to 2.42 Å, where Sb had 3 S at 2.45 to 2.53 Å, and lies 0.6 Å off the site, and one S atom has moved 0.9 Å towards the defect's site. At a charge of 0, with three unpaired electrons and 89% of the atoms' spin on one Cr, it has 4 S at 2.32 to 2.54 Å, where Sb had 3 S at 2.45 to 2.53 Å, and lies 0.5 Å off the site. At a charge of −1, with four unpaired electrons and 94% of the atoms' spin on one Cr, it has 4 S at 2.41 to 2.54 Å, where Sb had 3 S at 2.45 to 2.53 Å, and lies 0.6 Å off the site.", "Formation energy, not settled: 1.71 eV with the Fermi level in mid-gap (1.38 eV at the valence-band top and 0.81 eV at the conduction-band bottom), under the conditions of growth that favour the defect most, with chemical potentials, counted from the elements at 0 K, of −1.92 eV for Cr and 0.00 eV for Sb, in equilibrium with solid AgCrS₂ (structure by analogy).", "At a charge of −1 the defect can capture a hole from the valence-band top, which frees 1.22 eV. Its luminescence isn't settled, since its levels aren't, so these numbers are only for information. The atoms then move, by 18.7 amu^½ Å in mass-weighted distance, and give 0.46 eV to phonons, so the emission peaks at 0.75 eV. Of that relaxation, 0.08 eV is the correction for the cell's size, mostly for the ions' polarisation beyond it. The motion and its forces are only those within the cell. By the forces that set off that motion, the phonons' mean energy is 22 meV, and so the Huang–Rhys factor is 22. That makes the band 0.24 eV wide at half its height in the cold, and 0.38 eV at 300 K. The two states' parabolas cross 0.30 eV up, which is the classical barrier to capture without light. Any error in HSE06's gap passes into these energies.", "At a charge of +1 and −1 at least one starting structure didn't settle, or rearranged the whole cell, and is left out. Where Cr has a partly filled d or f shell, its levels are less sure, since r²SCAN misplaces such a shell.", "The remaining notes are on the crystal's structure and ground state.", "Learned potentials relaxed some other structures of this formula and put them higher, and DFT didn't calculate them, so one may still be lower."]}, "run_times": {"this_property": ["Our DFT code, r²SCAN single point (16 atoms, 30 k-points): 12 s on 4 vCPUs (AMD EPYC).", "Our DFT code, HSE06 single point with band energies (16 atoms, 30 k-points, bands at 4 k-points): 2.3 min on 16 vCPUs (AMD EPYC).", "Our DFT code, r²SCAN single point with band energies (16 atoms, 60 k-points, bands at 4 k-points): 20 s on 4 vCPUs (AMD EPYC).", "Our DFT code, r²SCAN DFPT Γ-point phonons, permittivity and Born charges with their ground state (16 atoms, 40 k-points, further k-points of its own for the field's response): 3.3 min on 16 vCPUs (AMD EPYC).", "pydefect, finite-size charge corrections, 26 runs: 2 to 4 s each on 4 vCPUs, summing to 65 s.", "Its runs, timed or not, include those on the perfect crystal, and any on an element, but not those behind its hull of competing phases."]}}